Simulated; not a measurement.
{"formula": "LaTi2Al20", "space_group": "Fd-3m", "property": "sound speeds, the Debye temperature, and rough estimates of the thermal conductivity", "method": {"name": "Christoffel's equation for sound, starting from the crystal as relaxed in r²SCAN+D4", "program": "dft", "run_in": "r²SCAN+D4", "by_quantity": ["Debye temperature, longitudinal speed of sound, transverse speed of sound: r²SCAN+D4, from the elastic constants"], "in_general": "The elastic constants, from strained cells in the ground state's own method, give the speeds and the Debye temperature. Cahill's model gives the conductivity of a glass, and Slack's formula a rough one for the crystal, with no scattering calculated and the anharmonicity guessed from Poisson's ratio. In our test on 51 measured crystals, with r²SCAN's elastic constants, Slack's was typically off by a factor of 2.6, either way. The ground state's own program gives the stresses. Our own scripts fit the elastic constants to them, and apply the published formulas."}, "structure": {"origin_choice": 2, "cell": {"a": 14.603}, "sites": [["La", "8a", 0.125, 0.125, 0.125], ["Ti", "16d", 0.5, 0.5, 0.5], ["Al", "16c", 0, 0, 0], ["Al", "48f", 0.4873, 0.125, 0.125], ["Al", "96g", 0.0589, 0.0589, 0.3262]], "relaxed_in": "r²SCAN+D4", "starting_structure": "a measured one from the Crystallography Open Database"}, "values": {"longitudinal_sound_speed_of_a_polycrystal_in_km/s": 7.56, "shear_sound_speed_of_a_polycrystal_in_km/s": 4.61, "Debye_mean_of_the_sound_speeds_in_km/s": 5.09, "highest_sound_speed_in_any_direction_in_km/s": 7.77, "lowest_sound_speed_in_any_direction_in_km/s": 4.26, "acoustic_impedance_of_a_polycrystal_in_MRayl": 25.0, "Debye_temperature_from_the_elastic_constants_in_K": 590, "least_lattice_thermal_conductivity_at_300_K_by_Cahill's_model_in_W/(m_K)": 1.15, "lattice_thermal_conductivity_at_300_K_by_Slack's_formula_in_W/(m_K)": null}, "notes_on_the_results": {"notes": ["Sound, from the elastic constants by the DFT code's r²SCAN+D4: in a polycrystal 7.56 km/s lengthwise and 4.61 in shear, from a bulk modulus of 94.9 GPa, a shear modulus of 70.3 GPa and a density of 3.30 g/cm³. Its acoustic impedance is 25.0 MRayl.", "The three waves' speeds in km/s are 7.28, 4.87 and 4.87 along a. Over all directions they range from 4.26 to 7.77.", "Debye temperature: 590 K, from a mean speed of 5.09 km/s, which is over the single crystal's directions and weights the slowest waves most.", "Cahill's model gives 1.15 W/(m K) at 300 K for the conductivity that its lattice would have as a glass, which is roughly the least that it could have.", "In r²SCAN+D4 it is a metal, whose electrons carry and scatter heat, so Slack's estimate is left out.", "A scan of these strained cells with the program dftd4 found no sharp step in D4."]}, "run_times": {"this_calculation": ["r²SCAN+D4 relaxation in a fixed cell for the elastic constants, 3 runs (46 atoms, 7×7×7 k-mesh): from 37 s (3 steps) to 4.8 min (5 steps) on 16 vCPUs, summing to 7.9 min.", "dftd4, D4 dispersion coefficients under strain (46 atoms): 1 s on 4 vCPUs (Intel Xeon).", "Together these used 2.1 vCPU-hours."]}}